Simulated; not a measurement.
{"formula": "Hf2Zr3Zn", "space_group": "P4/mmm", "property": "optical response and colour of a metal", "method": {"name": "r²SCAN", "program": "dft", "known_error": "In our tests on 21 metals, its reflectance near 633 nm missed the measured one by 4 percentage points in the median, but by 19 to 28 in copper, TiN and AuAl₂, and in an earlier test by 38 in VN."}, "notes": ["The spectrum is that of independent particles, without local fields or spin–orbit coupling. The free electrons' damping isn't calculated, but taken as 0.1 eV. The transitions between bands are smeared by 0.1 eV, and their lifetimes, which would smooth peaks and dips, are left out.", "A reflectance is a flat surface's at normal incidence, and the colour is that of its mirror reflection in daylight. They and ε are means over polarisations. The film is free-standing and has that mean ε, and the sunlight is AM1.5G. The sphere is far smaller than the wavelength, and a value for a range is a mean over photon energy. The dip is the lowest clear local minimum from 390 to 750 nm, and its place is only rough.", "The lowest plasmon is taken as the first energy at which ε₁ rises through zero with an ε₂ under 2, or under 5 if that zero is sharp. The strongest peak of energy loss can lie far higher. Over 8 eV ε₁ often grazes zero, so the plasmon can be many eV wide, and another zero could have counted. Its energy hasn't been tested against measurement."], "values": {"unscreened_plasma_energy_of_free_electrons_eV": 4.21, "least_unscreened_plasma_energy_over_polarisations_eV": 3.44, "polarisation_of_plasmon_and_onset": "across c", "lowest_plasmon_eV": 16.39, "interband_onset_eV": null, "reflectance_percent": {"450 nm": 47, "550 nm": 56, "633 nm": 60, "650 nm": 60}, "permittivity_at_633_nm": {"ε1": -5.4, "ε2": 21}, "dip_in_reflectance": {"wavelength_nm": 440, "reflectance_percent": 46}, "interband_ε2": {"0.5 eV": 63, "0.75 eV": 41, "1 eV": 34, "1.25 eV": 31, "1.5 eV": 25, "2 eV": 20, "3 eV": 14, "5 eV": 9.1}, "plasmonic_quality_−ε1/ε2_at_633_nm": 0.26, "colour_CIELAB": {"L*": 79, "a*": 0, "b*": 8, "C*": 8}, "sunlight_absorbed_by_an_opaque_piece_percent": 40, "daylight_through_a_10_nm_film_percent": 26, "width_of_hyperbolic_range_eV": 0.0, "absorption_of_a_small_sphere_in_water_um2_per_um3": {"400 to 700 nm": 16, "700 to 1350 nm": 5.1}, "mean_interband_ε2_from_800_to_2500_nm": 37}, "structure": {"cell": {"a": 3.216, "c": 12.49}, "sites": [["Hf", "2g", 0, 0, 0.1803], ["Zr", "1c", 0.5, 0.5, 0], ["Zr", "2h", 0.5, 0.5, 0.3536], ["Zn", "1b", 0, 0, 0.5]], "relaxed_in": "r²SCAN", "starting_structure": "a calculated one from the Alexandria database"}, "ground_state": {"method": "r²SCAN", "program": "dft", "energy_above_hull_meV_per_atom": 57, "magnetic_order": "none"}, "notes_on_the_results": {"notes": ["The free electrons' plasma energy is 4.21 eV (4.5 across c and 3.4 along c). The plasmon is given for light polarised across c, where the crystal conducts best. That polarisation's ε₁ first rises through zero at 2.77 eV, but with an ε₂ of 13 that is too damped to count as a plasmon. The lowest zero that is sharp, or has little loss, is the plasmon at 16.39 eV.", "For light polarised across c, the ε₂ of the transitions between bands is already over 1 at 0.3 eV, the lowest energy that is looked at, so no onset is given. A clear window, in which it stays under 1 just above the plasmon, is looked for only where the plasmon lies under 5 eV.", "At 633 nm, depending on the polarisation, it reflects 58% across c and 64% along c, a contrast of 6 points.", "The absorption of a small sphere of it in water has no strong, clear peak between 0.5 and 5 eV, but rises to 59 μm² per μm³ by 5 eV. The sphere's plasmon needs ε₁ near −3.5 and a small ε₂.", "From 4.21 eV to 4.50 eV, ε₁ is negative for one polarisation and positive for another, and that is the widest of several such stretches. But to count as hyperbolic it has to be larger in size than ε₂ in both, and no such range is 0.05 eV wide. Within that stretch it comes nearest at 4.36 eV, where ε is −1.4 + 9.2i across c and 0.64 + 11i along c."]}, "run_times": {"this_property": ["r²SCAN single point with independent-particle optics (6 atoms, 484 k-points, 242-point k-mesh for the optics, 116 bands, k·p interpolation between the k-points): 77 s on 4 vCPUs (AMD EPYC)."]}}